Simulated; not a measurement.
{"formula": "WCo3", "space_group": "P6_3/mmc", "property": "shifts of the vibrations at Γ with pressure", "method": {"name": "harmonic modes at Γ, from force constants by displacements in r²SCAN, in cells with 2% less and more volume, with the shape and atoms relaxed, in the same magnetic order", "program": "The DFT code, with our own scripts for the modes and their slopes", "known_error": "In our only test on a metal, Sb, the slope was nearly twice the measured one, while in 14 insulators without moments, half of 62 measured slopes, all under 10 cm⁻¹ per GPa, were met within 0.4."}, "notes": ["A Grüneisen parameter is −d ln ν/d ln V, and a slope is that times the frequency over the bulk modulus, both at zero pressure and 0 K.", "In our tests, two codes' Grüneisen parameters differed by up to 0.15 for lines above 170 cm⁻¹, and mostly by up to 0.4 for those from 90 to 150, and none under 90 was compared. For a line near 90 cm⁻¹ that pressure softens fast, they were −5.9 and −4.4.", "The magnetic order lowers the symmetry, and so splits some lines. Their means are given.", "The k-points can move a metal's low modes far: in our tests a denser mesh raised one by half in one metal, and made a large imaginary one real in another.", "The values leave out spin–orbit coupling.", "The remaining notes are on the crystal's structure and ground state.", "r²SCAN puts the magnetic metals Cr, Fe and Co too low in energy beside many of their compounds, so one that has been made can seem unstable, most of all where that element is among its competing phases.", "A non-collinear magnetic order, of which none was calculated, may be lower.", "r²SCAN can give a metal moments that are too large, or that the real one lacks, and can choose the wrong order."], "caution": "Some of these results are doubtful; see the notes after them.", "values": {"highest_mode_slope_cm-1_per_GPa": 2.1, "highest_mode_gruneisen_parameter": 1.8, "least_gruneisen_parameter_of_modes_from_50_cm-1": 1.1, "modes": [{"frequency_cm-1": 102, "symmetry": "E2g", "allowed_in": "Raman", "gruneisen_parameter": 2.0, "slope_cm-1_per_GPa": 0.8, "kinetic_energy_and_motion": "W 91%"}, {"frequency_cm-1": 107, "symmetry": "B1g", "allowed_in": "neither Raman nor infrared", "gruneisen_parameter": 1.1, "slope_cm-1_per_GPa": 0.5, "kinetic_energy_and_motion": "W 92%"}, {"frequency_cm-1": 185, "symmetry": "A2u", "allowed_in": "infrared", "gruneisen_parameter": 1.99, "slope_cm-1_per_GPa": 1.5, "kinetic_energy_and_motion": "Co 51%, W 49%"}, {"frequency_cm-1": 186, "symmetry": "E2g", "allowed_in": "Raman", "gruneisen_parameter": 1.82, "slope_cm-1_per_GPa": 1.4, "kinetic_energy_and_motion": "Co 99%"}, {"frequency_cm-1": 190, "symmetry": "A2g", "allowed_in": "neither Raman nor infrared", "gruneisen_parameter": 2.0, "slope_cm-1_per_GPa": 1.5, "kinetic_energy_and_motion": "Co 100%"}, {"frequency_cm-1": 191, "symmetry": "E1u", "allowed_in": "infrared", "gruneisen_parameter": 2.07, "slope_cm-1_per_GPa": 1.6, "kinetic_energy_and_motion": "Co 54%, W 46%"}, {"frequency_cm-1": 211, "symmetry": "E1g", "allowed_in": "Raman", "gruneisen_parameter": 1.8, "slope_cm-1_per_GPa": 1.5, "kinetic_energy_and_motion": "Co 100%"}, {"frequency_cm-1": 217, "symmetry": "B1u", "allowed_in": "neither Raman nor infrared", "gruneisen_parameter": 3.31, "slope_cm-1_per_GPa": 2.9, "kinetic_energy_and_motion": "Co 100%"}, {"frequency_cm-1": 267, "symmetry": "E1u", "allowed_in": "infrared", "gruneisen_parameter": 2.05, "slope_cm-1_per_GPa": 2.2, "kinetic_energy_and_motion": "Co 97%"}, {"frequency_cm-1": 274, "symmetry": "E2u", "allowed_in": "neither Raman nor infrared", "gruneisen_parameter": 1.89, "slope_cm-1_per_GPa": 2.1, "kinetic_energy_and_motion": "Co 100%"}, {"frequency_cm-1": 276, "symmetry": "E2g", "allowed_in": "Raman", "gruneisen_parameter": 2.08, "slope_cm-1_per_GPa": 2.3, "kinetic_energy_and_motion": "Co 93%"}, {"frequency_cm-1": 277, "symmetry": "B1g", "allowed_in": "neither Raman nor infrared", "gruneisen_parameter": 2.13, "slope_cm-1_per_GPa": 2.4, "kinetic_energy_and_motion": "Co 92%"}, {"frequency_cm-1": 286, "symmetry": "B2u", "allowed_in": "neither Raman nor infrared", "gruneisen_parameter": 1.45, "slope_cm-1_per_GPa": 1.7, "kinetic_energy_and_motion": "Co 100%"}, {"frequency_cm-1": 299, "symmetry": "A1g", "allowed_in": "Raman", "gruneisen_parameter": 1.8, "slope_cm-1_per_GPa": 2.1, "kinetic_energy_and_motion": "Co 100%"}], "bulk_modulus_GPa": 250, "percent_change_of_axes_for_1_percent_of_volume": {"a": 0.32, "c": 0.35}}, "structure": {"cell": {"a": 5.071, "c": 4.131}, "sites": [["W", "2c", "1/3", "2/3", 0.25], ["Co", "6h", 0.8373, 0.6746, 0.25]], "relaxed_in": "r²SCAN", "starting_structure": "a measured one from the Crystallography Open Database"}, "ground_state": {"method": "r²SCAN", "program": "dft", "energy_above_hull_meV_per_atom": 88, "magnetic_order": "antiferromagnetic"}, "notes_on_the_results": {"notes": ["If it's really a metal, free electrons largely hide the infrared lines.", "A separate calculation of its harmonic spectrum, by frozen waves, found no imaginary mode at its own wavevectors.", "The remaining notes are on the crystal's structure and ground state.", "In its magnetic order, a distortion strains the crystal by up to 0.6% and shifts atoms by up to 0.01 Å, which is averaged out in the structure that is given."]}, "run_times": {"this_property": ["r²SCAN relaxation in a fixed cell, 6 runs (16 atoms, 448 k-points, spin-polarised): from 25 s (2 steps) to 76 s (4 steps) on 16 vCPUs, summing to 4.5 min.", "r²SCAN finite-difference Γ-point phonons with their ground state, 3 runs (16 atoms, 448 k-points, spin-polarised): 37 to 82 min each on 16 vCPUs, summing to 2.7 h.", "Together these used 45 vCPU-hours."]}}